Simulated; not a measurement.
{"formula": "Ca5Ge3O11", "space_group": "P-1", "property": "Seebeck coefficient against doping and temperature", "of": {"carriers": "electrons"}, "method": {"name": "Boltzmann equation at a constant relaxation time, on r²SCAN's bands with spin–orbit coupling", "program": "The DFT code and BoltzTraP2 26.3.1", "known_error": "In our only tests with gaps over 1 eV in r²SCAN, on three oxides and TiCoSb, whose gaps reach 2.2 eV, it fell short of all 14 measured coefficients, typically by a third. Our checks add no k-points between the lines that a note describes, so a value can occasionally be off by several times what they show, above all where many bands cross near an edge, as in a supercell."}, "notes": ["Each mass is that of one parabolic band with as many electrons and the same conductivity or Seebeck coefficient.", "The values without an axis are for grains of all orientations side by side. In so low a symmetry the axes are the conductivity's principal ones, which are found anew at each doping and temperature.", "While one sign of carrier conducts, the coefficient depends on how the relaxation time changes with energy, and not on its length. The second set of values has scattering in proportion to the density of states, which in doped crystals missed measurements by more, nearly always falling short, and sometimes had the wrong sign.", "The highest power factor is sought among the dopings of 10¹⁷ to 10²¹ per cm³ that give the coefficient the carriers' own sign, and leave the Fermi level within 0.5 eV of the gap.", "Doping only moves the Fermi level in the static crystal's bands, which is crude at 10²¹ per cm³. Phonon drag and polarons are left out, and whether the crystal can be so doped or so heated isn't calculated.", "The remaining notes are on the crystal's structure and ground state.", "The gap in r²SCAN is typically 20 to 30% too narrow, by our tests."], "caution": "Some of these results are doubtful; see the notes after them.", "values": {"net_doping_per_cm3": [1e+18, 1e+19, 1e+20, 1e+21], "seebeck_coefficient_microvolt_per_K": {"300 K": [-398, -208, -66, null], "600 K": [-488, -293, -120, null], "900 K": [-541, -344, -160, null]}, "seebeck_coefficient_with_scattering_by_density_of_states_microvolt_per_K": {"300 K": [-352, -166, -40, null], "600 K": [-438, -244, -79, null], "900 K": [-488, -292, -112, null]}, "seebeck_coefficient_by_axis_microvolt_per_K": {"best conducting": {"300 K": [-398, -208, -67, null], "600 K": [-490, -295, -123, null], "900 K": [-546, -349, -167, null]}, "second": {"300 K": [-397, -207, -66, null], "600 K": [-488, -293, -123, null], "900 K": [-545, -349, -167, null]}, "third": {"300 K": [-398, -208, -64, null], "600 K": [-486, -290, -113, null], "900 K": [-530, -333, -144, null]}}, "conductivity_over_relaxation_time_1e18_per_ohm_m_s": {"300 K": [0.058, 0.57, 5.3, null], "600 K": [0.055, 0.55, 5.2, null], "900 K": [0.052, 0.52, 4.9, null]}, "conductivity_over_relaxation_time_by_axis_1e18_per_ohm_m_s": {"best conducting": {"300 K": [0.061, 0.61, 5.7, null], "600 K": [0.059, 0.58, 5.6, null], "900 K": [0.056, 0.56, 5.4, null]}, "second": {"300 K": [0.057, 0.56, 5.2, null], "600 K": [0.053, 0.53, 5.0, null], "900 K": [0.051, 0.51, 4.9, null]}, "third": {"300 K": [0.055, 0.55, 5.1, null], "600 K": [0.053, 0.52, 4.8, null], "900 K": [0.048, 0.48, 4.4, null]}}, "fermi_level_above_the_conduction_band_bottom_eV": {"300 K": [-0.05, 0.01, 0.15, null], "600 K": [-0.16, -0.04, 0.14, null], "900 K": [-0.3, -0.11, 0.11, null]}, "conductivity_mass_in_electron_masses": {"300 K": [0.49, 0.49, 0.53, null], "600 K": [0.51, 0.52, 0.55, null], "900 K": [0.54, 0.55, 0.58, null]}, "seebeck_mass_in_electron_masses": {"300 K": [0.47, 0.48, 0.49, null], "600 K": [0.48, 0.48, 0.49, null], "900 K": [0.48, 0.48, 0.48, null]}, "highest_power_factor_over_relaxation_time_1e10_W_per_m_K2_s": {"300 K": 2.8, "600 K": 7.5, "900 K": 13}, "doping_at_that_power_factor_per_cm3": {"300 K": 3e+19, "600 K": 7e+19, "900 K": 1e+20}, "seebeck_coefficient_at_that_power_factor_microvolt_per_K": {"300 K": -133, "600 K": -140, "900 K": -152}, "gap_of_these_bands_eV": 4.12}, "structure": {"cell": {"a": 6.96, "b": 6.981, "c": 11.019, "alpha": 85.45, "beta": 84.47, "gamma": 77.53}, "sites": [["Ca", "2i", 0.0032, 0.0325, 0.2431], ["Ca", "2i", 0.0747, 0.4506, 0.7536], ["Ca", "2i", 0.2887, 0.7009, 0.0044], ["Ca", "2i", 0.318, 0.6743, 0.4931], ["Ca", "2i", 0.4596, 0.0947, 0.7681], ["Ge", "2i", 0.1939, 0.1828, 0.4636], ["Ge", "2i", 0.2059, 0.2142, 0.0159], ["Ge", "2i", 0.4542, 0.4263, 0.2675], ["O", "2i", 0.0107, 0.6859, 0.8946], ["O", "2i", 0.0251, 0.7118, 0.6051], ["O", "2i", 0.1319, 0.1533, 0.8766], ["O", "2i", 0.1645, 0.1579, 0.621], ["O", "2i", 0.248, 0.5779, 0.2117], ["O", "2i", 0.2834, 0.9664, 0.3873], ["O", "2i", 0.2924, 0.9941, 0.1025], ["O", "2i", 0.3658, 0.3414, 0.4237], ["O", "2i", 0.3742, 0.3612, 0.9633], ["O", "2i", 0.3991, 0.7788, 0.7956], ["O", "2i", 0.4085, 0.4274, 0.6696]], "relaxed_in": "r²SCAN", "starting_structure": "a measured one from the Crystallography Open Database"}, "ground_state": {"method": "r²SCAN", "program": "dft", "energy_above_hull_meV_per_atom": 10, "magnetic_order": "none"}, "notes_on_the_results": {"notes": ["The bands have a gap of 4.12 eV, against a gap of 4.12 eV without spin–orbit coupling.", "Within 0.3 eV of their bottom, the conduction bands have minima at Γ (one valley).", "The sums count the calculated bands' states within 1.2 eV of the band edges, with BoltzTraP2's limit on the Fermi function's argument (fd._FD_XMAX) set to 60. For the second set, our script finds the mean squared velocity at each energy in bins of 0.005 meV, on up to eight randomly shifted k-meshes.", "BoltzTraP2 interpolated the bands from 578 k-points that symmetry leaves distinct, and misses further points near the edges by about 1 meV. The crystal's lattice planes lie up to 10.9 Å apart, so each k-point near a band edge was put on a line of 12 across the zone, at right angles to those planes. As a check, the sums were repeated with lines of half as many, and with a Fourier series that is smoother from one line to the next, each time with other random shifts. That changes the given tables of Seebeck coefficients and conductivities by 1% or less, with a coefficient's size taken as at least 86 μV/K and at most 500.", "A null Seebeck coefficient at one doping is where the Fermi level would lie over 0.5 eV beyond the gap, which wasn't calculated."]}, "run_times": {"this_property": ["r²SCAN+SOC single point with band energies, 7 runs (38 atoms, 18 k-points): from 1.7 min (bands at 46 k-points) to 11 min (bands at 123 k-points) on 16 vCPUs, summing to 39 min.", "BoltzTraP2, band interpolation and Boltzmann transport, 3 runs (38 atoms, 25 bands): from 33 s (401 irreducible k-points) to 37 s (578 irreducible k-points) on 4 vCPUs (Intel Xeon), summing to 1.8 min.", "BoltzTraP2, band interpolation and search for valleys (38 atoms, 25 bands, 216 irreducible k-points): 3 s on 4 vCPUs (AMD EPYC).", "Together these used 10 vCPU-hours."]}}